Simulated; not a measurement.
{"material": "A monolayer of SnS, of SnS's type, at +4% strain along y (with x held)", "series": ["A monolayer of SnS: the strain along y (with x held) changes"], "method": "Plane-wave PAW DFT in VASP, with static nuclei and a dipole correction, for a free-standing layer. It's relaxed in r²SCAN+rVV10 at 500 eV and 10×10 k-points, and everything is relaxed again in each of r²SCAN, PBEsol and LDA. In LDA, in which some of its forms have small gaps, the energies of its path and forms are instead from single points on those structures, with 20×20 k-points. The strain is from each method's own relaxed lattice (positive is tensile), and is held. No larger cell was tried, so an antipolar or other form could lie lower. HSE06 gives single points on the r²SCAN+rVV10 structures, at 350 eV and 8×8 k-points. Levels are generalised Kohn–Sham ones, on the mesh and the lines of symmetry, or for HSE06 on its mesh and at the main method's edges and valleys. Spin–orbit coupling is left out unless it's named, and starts with spin were tried in r²SCAN+rVV10. The layer's type of structure is assumed, and it may never have been made in that form. The polar form is tested by shaking it and relaxing it again without symmetry, in one cell. A reversal is the same in every cell, on the polar form's lattice. Its path is a climbing-image elastic band without symmetry, by way of the lowest of several forms that lie midway between the polarities. Any other of those that lies under that band's top gets a band too, and the lowest top, to within 1%, is the barrier. It's tested for a lower way beside it, by its curvatures or, if it's a midway form, by a shake. HSE06's barrier is only the highest of its energies at the summits and wells of r²SCAN+rVV10's path, and not its own saddle's. Real layers switch by nuclei and moving walls, so the barrier gives no coercive field or Curie temperature. The FFT grids are set by hand, so that compared runs share them, and VASP warns wherever one is under its accurate size.", "definitions": "The layer has two puckered planes, in a rectangular cell of 4 atoms. Its polar shift is the metals' along x (armchair), against the chalcogens that they face across the layer. The polarisation is the dipole per area, from Berry phases on the straight way from no shift, and the effective charge is a metal's share of that dipole over the shift. The barrier is the top of the path over the polar form, with that form's lattice held.", "known_errors": ["Against measurements, r²SCAN+rVV10's mean absolute error, as a share of their mean, is 0.4% for lattice constants (16 values; 8% in changes between like cases, with 15 of 16 the right way; mark met); 21% for polar displacements in the types of NbOI₂ and CuInP₂S₆ (8 values, mostly too low; 33% in changes between like cases, with 5 of 5 the right way; mark missed); 5% for the metals' pairing in NbOI₂'s type (3 values, mostly too high; 16% in changes between like cases, with 3 of 3 the right way; mark met); and it's right on whether one cell is polar, antipolar or centred for 17 of 17 compounds (mark met). The marks are our own, and were set beforehand. Nearly all those measurements are of bulk crystals, and some at room temperature. They don't include the lattices of SnS, SnSe, GeS or GeSe, on which the methods differ far more.", "Polarisations and barriers weren't checked against measurements. In an early sample of these monolayers, r²SCAN+rVV10's barriers differ from the RPA's by 4.6% (4 cases, mostly above, and 8% at worst). A barrier depends steeply on the lattice. Repeats with other shakes and four times the search found no lower form, and moved the relaxed barriers by up to 0.2 meV a cell in SnS, GeSe and In₂Se₃, and 2.5 meV (0.9%) in CuInP₂S₆.", "In an early sample, Quantum ESPRESSO differs from VASP by 0.1% (2 cases, mostly below, and 0.8% at worst) in the polarisation, and 3.0% (2 cases, and 47% at worst) in the barrier. Each such percentage is the sum of the differences' sizes over the sum of the values'. A later case can differ by more than the sample's worst.", "Band edges and gaps weren't checked against measurements. These methods' gaps, HSE06's included, are usually under a free layer's quasiparticle gap."], "verdict": {"r²SCAN+rVV10": "The polar form is a local minimum.", "r²SCAN": "The polar form is a local minimum.", "PBEsol": "The polar form is unstable. When shaken it falls by 16.6 meV a cell, to a form whose shift is 0.00 Å along x and 0.27 Å along y. So no barrier is given.", "LDA": "The polar form is unstable. When shaken it falls by 15.6 meV a cell, to a form whose shift is 0.00 Å along x and 0.25 Å along y. So no barrier is given.", "methods_agree_on_whether_it_has_a_stable_polar_form": "no", "lower_forms": "Another form, listed below or met on the path of reversal, lies under it by at least 17 meV a cell in PBEsol and 16 meV a cell in LDA."}, "form_relaxed_from_a_polar_start": {"r²SCAN+rVV10": {"lattice_A": [4.336, 4.123], "thickness_A": 2.89, "polar_shift_A": 0.453}, "r²SCAN": {"lattice_A": [4.485, 4.104], "thickness_A": 2.88, "polar_shift_A": 0.54}, "PBEsol": {"lattice_A": [4.088, 4.207], "thickness_A": 2.75, "polar_shift_A": 0.197}, "LDA": {"lattice_A": [4.028, 4.161], "thickness_A": 2.76, "polar_shift_A": 0.155}, "r²SCAN+rVV10_bonds_A": ["Sn: 1 S at 2.56, 2 S at 2.71, 2 S at 3.36"], "tension_along_x_and_y_N_per_m": {"r²SCAN+rVV10": [0.61, 1.49], "r²SCAN": [0.58, 1.42], "PBEsol": [0.71, 1.7], "LDA": [0.73, 1.72]}, "polarisation_pC_per_m": {"r²SCAN+rVV10": 326.0, "r²SCAN": 364.0, "PBEsol": 162.0, "LDA": 136.0, "HSE06": 324.0}, "effective_charge_e": {"r²SCAN+rVV10": 4.0, "r²SCAN": 3.9, "PBEsol": 4.4, "LDA": 4.6, "HSE06": 4.0}, "gap_eV": {"r²SCAN+rVV10": 1.946, "r²SCAN": 2.07, "PBEsol": 1.09, "PBEsol with spin–orbit coupling": 1.056, "LDA": 0.995, "HSE06": 2.299}, "valence_and_conduction_edges_against_the_vacuum_above_eV": {"r²SCAN+rVV10": [-5.043, -3.098], "r²SCAN": [-5.099, -3.03], "PBEsol": [-4.598, -3.508], "PBEsol with spin–orbit coupling": [-4.598, -3.541], "LDA": [-4.68, -3.685], "HSE06": [-5.231, -2.932]}, "their_places": {"r²SCAN+rVV10": ["Γ", "0.79 of the way from Γ to X"], "PBEsol with spin–orbit coupling": ["0.80 of the way from Γ to Y", "0.80 of the way from Γ to X"], "HSE06": ["Γ", "0.79 of the way from Γ to X"]}}, "other_forms'_energies_on_that_lattice_meV_per_cell": {"with no polar shift": {"r²SCAN+rVV10": 132.31, "r²SCAN": 239.25, "PBEsol": 5.71, "LDA": 2.45, "HSE06": 120.51}, "with the shift turned along y": {"r²SCAN+rVV10": 82.7, "r²SCAN": 180.22, "PBEsol": -16.64, "LDA": -15.58}, "with the cell's two metals shifted opposite ways": {"r²SCAN+rVV10": 74.32, "r²SCAN": 94.5, "PBEsol": "relaxes to no shift", "LDA": "relaxes to no shift"}, "relaxed from a start with the two planes slid opposite ways, and the metals close together between the chalcogens": {"r²SCAN+rVV10": 391.78, "r²SCAN": 307.22, "PBEsol": 456.6, "LDA": 494.41}}, "reversal_with_the_lattice_held": {"barrier_meV_per_cell": {"r²SCAN+rVV10": 82.75, "r²SCAN": 149.4, "HSE06": 79.01}, "methods_agree_that_the_top_is_above_the_polar_form": "yes", "route": {"r²SCAN+rVV10": "By the form with the shift turned along y, which is its top to within 0.5 meV. A band started by way of the form with the cell's two metals shifted opposite ways, or of any lower one that a shake of it led to, has its top at 89.1 meV.", "r²SCAN": "By the form with the cell's two metals shifted opposite ways, with a top on each side of that."}, "r²SCAN+rVV10_path": {"note": "The second half is the first one's image.", "distance_over_all_atoms_A": [0.0, 0.12, 0.23, 0.37, 0.48, 0.62], "energy_meV_per_cell": [0.0, 15.3, 44.6, 73.6, 82.8, 82.7], "polar_shift_A": [0.45, 0.38, 0.3, 0.21, 0.12, 0.0], "bonds_at_the_top_A": ["Sn: 1 S at 2.54, 1 S at 2.70, 1 S at 2.93, 1 S at 3.12, 1 S at 3.32", "Sn: 1 S at 2.54, 1 S at 2.72, 1 S at 2.85, 1 S at 3.19, 1 S at 3.31"], "largest_force_left_at_the_top_eV_per_A": 0.027}}, "r²SCAN+rVV10_structure_relaxed_from_a_polar_start": {"cell_A": [[4.3359, 0.0, 0.0], [0.0, 4.1233, 0.0], [0.0, 0.0, 17.0]], "fractional_positions": {"Sn": "0.0977 0.0000 0.5851; 0.5977 0.5000 0.4149", "S": "0.4933 0.5000 0.5631; 0.9933 0.0000 0.4369"}}, "run_times": ["r²SCAN+rVV10 relaxation in VASP, 4 runs (4 atoms): 455 to 1,293 s each on 16 vCPUs (AMD EPYC, Intel Xeon).", "r²SCAN+rVV10 relaxation in VASP, 6 runs (4 atoms): 234 to 1,038 s each on 8 vCPUs (AMD EPYC, Intel Xeon).", "r²SCAN+rVV10 single point and bands in VASP (4 atoms): 132 s on 16 vCPUs (Intel Xeon).", "r²SCAN+rVV10 elastic band in VASP, 2 runs (4 atoms): 721 to 1,735 s each on 32 vCPUs (AMD EPYC).", "r²SCAN+rVV10 Berry phases in VASP (4 atoms): 365 s on 16 vCPUs (AMD EPYC).", "r²SCAN relaxation in VASP, 6 runs (4 atoms): 223 to 568 s each on 8 vCPUs (AMD EPYC, Intel Xeon).", "r²SCAN single point and bands in VASP (4 atoms): 135 s on 16 vCPUs (AMD EPYC).", "r²SCAN relaxation in VASP, 2 runs (4 atoms): 495 to 884 s each on 16 vCPUs (AMD EPYC, Intel Xeon).", "r²SCAN elastic band in VASP (4 atoms): 1,572 s on 32 vCPUs (AMD EPYC).", "r²SCAN Berry phases in VASP (4 atoms): 387 s on 16 vCPUs (AMD EPYC).", "PBEsol relaxation in VASP, 7 runs (4 atoms): 110 to 768 s each on 8 vCPUs (AMD EPYC, Intel Xeon).", "PBEsol single point and bands in VASP (4 atoms): 96 s on 16 vCPUs (AMD EPYC).", "PBEsol single point and bands with spin–orbit coupling in VASP (4 atoms): 195 s on 32 vCPUs (AMD EPYC).", "PBEsol Berry phases in VASP (4 atoms): 267 s on 16 vCPUs (AMD EPYC).", "LDA relaxation in VASP, 7 runs (4 atoms): 136 to 738 s each on 8 vCPUs (AMD EPYC, Intel Xeon).", "LDA single point and bands in VASP (4 atoms): 79 s on 16 vCPUs (AMD EPYC).", "LDA Berry phases in VASP (4 atoms): 138 s on 16 vCPUs (Intel Xeon).", "LDA single points in VASP, 6 runs (4 atoms): 61 to 101 s each on 16 vCPUs (AMD EPYC, Intel Xeon).", "HSE06 single point in VASP, 4 runs (4 atoms): 566 to 830 s each on 32 vCPUs (AMD EPYC).", "r²SCAN+rVV10 single points with spin in VASP (4 atoms): 437 s on 16 vCPUs (AMD EPYC).", "r²SCAN+rVV10 single points with spin in VASP (4 atoms): 619 s on 8 vCPUs (AMD EPYC).", "HSE06 Berry phases in VASP (4 atoms): 853 s on 16 vCPUs (AMD EPYC)."]}